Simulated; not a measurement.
{"series": "recombinative desorption, as the site's atoms change (reaction: F* + H* → HF(g); crystal: Si; face: (111)-2×2 with adatoms; cover of the other sites: none; site: an adatom and the nearest rest atom)", "what_changes": "the site's atoms", "about": "These values are gathered from the members' own records, and the series may have further members that aren't given here. A pair of members is compared in the methods that have both. The methods disagree on it if two put it in opposite orders, each by more than any stated margin, and it's otherwise too close to tell if one is within that margin. Signs are counted likewise. A percentage is null where the mean size is within the margin. Agreement between methods doesn't show that they're right.", "quantities": [{"quantity": "the barrier from the lowest earlier minimum on the surface to the saddle, in eV", "methods_and_checks": ["Plane-wave PAW DFT on slabs in the DFT code, with no zero-point terms. A learned potential proposed the structures, r²SCAN+rVV10 converged them, and any other method is a single point on those. This sort of step missed our check against measurements. Against 6 measured barriers to the desorption of H₂ from Si, Ge and diamond, and of HCl and HBr from Ge, with zero-point terms added and the lowest of our mechanisms for each, r²SCAN+rVV10 was off by 0.33 eV on average (15% of their mean size), and too high in 4. On the same structures the error was 0.34 eV (15%) in HSE06-D3(BJ), 0.43 eV (19%) in rev-vdW-DF2, 0.49 eV (21%) in RPBE. Of 8 differences over 0.3 eV between those cases, r²SCAN+rVV10 had the right sign in 8, and was off by 0.63 eV (39%) on average. Most of the references rest on desorption peaks with an assumed prefactor, and are uncertain by about 15%. The largest misses, on diamond, are each for one mechanism. RPBE has no dispersion term, so can put a state that dispersion binds, as it does a large adsorbed molecule, far too high. The methods' agreement is therefore also counted without it."], "members": [{"member": "at an adatom and the nearest rest atom (Ge–F and Ge–H)", "r²SCAN+rVV10": 1.76, "HSE06-D3(BJ)": 1.83, "rev-vdW-DF2": 1.72, "RPBE": 1.83}, {"member": "at an adatom and the nearest rest atom (Si–F and Ge–H)", "r²SCAN+rVV10": 2.53, "HSE06-D3(BJ)": 2.6, "rev-vdW-DF2": 2.21, "RPBE": 2.33}, {"member": "at an adatom and the nearest rest atom (Si–F and Si–H)", "r²SCAN+rVV10": 2.84, "HSE06-D3(BJ)": 2.87, "rev-vdW-DF2": 2.53, "RPBE": 2.64}], "agreement": {"margin": 0.03, "all methods but RPBE": {"on_each_member's_sign": {"agree": 3, "disagree": 0}, "on_each_pair's_order": {"agree": 3, "disagree": 0}}, "all methods": {"on_each_member's_sign": {"agree": 3, "disagree": 0}, "on_each_pair's_order": {"agree": 3, "disagree": 0}}, "HSE06-D3(BJ) against r²SCAN+rVV10": {"on_each_member's_sign": {"agree": 3, "disagree": 0}, "on_each_pair's_order": {"agree": 3, "disagree": 0}, "mean_difference": 0.0567, "mean_absolute_difference_as_percent_of_the_mean_size": 2.4, "mean_absolute_difference_in_changes_between_members_as_percent_of_their_mean_size": 3.7}, "rev-vdW-DF2 against r²SCAN+rVV10": {"on_each_member's_sign": {"agree": 3, "disagree": 0}, "on_each_pair's_order": {"agree": 3, "disagree": 0}, "mean_difference": -0.223, "mean_absolute_difference_as_percent_of_the_mean_size": 9.4, "mean_absolute_difference_in_changes_between_members_as_percent_of_their_mean_size": 25.9}, "RPBE against r²SCAN+rVV10": {"on_each_member's_sign": {"agree": 3, "disagree": 0}, "on_each_pair's_order": {"agree": 3, "disagree": 0}, "mean_difference": -0.11, "mean_absolute_difference_as_percent_of_the_mean_size": 6.6, "mean_absolute_difference_in_changes_between_members_as_percent_of_their_mean_size": 25.0}}}, {"quantity": "the largest rise on the whole way from the reactants to the products, any desorption included, in eV", "methods_and_checks": ["Plane-wave PAW DFT on slabs in the DFT code, with no zero-point terms. A learned potential proposed the structures, r²SCAN+rVV10 converged them, and any other method is a single point on those. This sort of step missed our check against measurements. Against 6 measured barriers to the desorption of H₂ from Si, Ge and diamond, and of HCl and HBr from Ge, with zero-point terms added and the lowest of our mechanisms for each, r²SCAN+rVV10 was off by 0.33 eV on average (15% of their mean size), and too high in 4. On the same structures the error was 0.34 eV (15%) in HSE06-D3(BJ), 0.43 eV (19%) in rev-vdW-DF2, 0.49 eV (21%) in RPBE. Of 8 differences over 0.3 eV between those cases, r²SCAN+rVV10 had the right sign in 8, and was off by 0.63 eV (39%) on average. Most of the references rest on desorption peaks with an assumed prefactor, and are uncertain by about 15%. The largest misses, on diamond, are each for one mechanism. RPBE has no dispersion term, so can put a state that dispersion binds, as it does a large adsorbed molecule, far too high. The methods' agreement is therefore also counted without it."], "members": [{"member": "at an adatom and the nearest rest atom (Ge–F and Ge–H)", "r²SCAN+rVV10": 1.76, "HSE06-D3(BJ)": 1.83, "rev-vdW-DF2": 1.72, "RPBE": 1.83}, {"member": "at an adatom and the nearest rest atom (Si–F and Ge–H)", "r²SCAN+rVV10": 2.53, "HSE06-D3(BJ)": 2.6, "rev-vdW-DF2": 2.21, "RPBE": 2.33}, {"member": "at an adatom and the nearest rest atom (Si–F and Si–H)", "r²SCAN+rVV10": 2.97, "HSE06-D3(BJ)": 2.89, "rev-vdW-DF2": 2.67, "RPBE": 2.64}], "agreement": {"margin": 0.03, "all methods but RPBE": {"on_each_member's_sign": {"agree": 3, "disagree": 0}, "on_each_pair's_order": {"agree": 3, "disagree": 0}}, "all methods": {"on_each_member's_sign": {"agree": 3, "disagree": 0}, "on_each_pair's_order": {"agree": 3, "disagree": 0}}, "HSE06-D3(BJ) against r²SCAN+rVV10": {"on_each_member's_sign": {"agree": 3, "disagree": 0}, "on_each_pair's_order": {"agree": 3, "disagree": 0}, "mean_difference": 0.02, "mean_absolute_difference_as_percent_of_the_mean_size": 3.0, "mean_absolute_difference_in_changes_between_members_as_percent_of_their_mean_size": 12.4}, "rev-vdW-DF2 against r²SCAN+rVV10": {"on_each_member's_sign": {"agree": 3, "disagree": 0}, "on_each_pair's_order": {"agree": 3, "disagree": 0}, "mean_difference": -0.22, "mean_absolute_difference_as_percent_of_the_mean_size": 9.1, "mean_absolute_difference_in_changes_between_members_as_percent_of_their_mean_size": 23.1}, "RPBE against r²SCAN+rVV10": {"on_each_member's_sign": {"agree": 3, "disagree": 0}, "on_each_pair's_order": {"agree": 3, "disagree": 0}, "mean_difference": -0.153, "mean_absolute_difference_as_percent_of_the_mean_size": 8.3, "mean_absolute_difference_in_changes_between_members_as_percent_of_their_mean_size": 33.1}}}, {"quantity": "the reaction energy, in eV", "methods_and_checks": ["Plane-wave PAW DFT on slabs in the DFT code, with no zero-point terms. A learned potential proposed the structures, r²SCAN+rVV10 converged them, and any other method is a single point on those. This sort of step missed our check against measurements. Against 6 measured barriers to the desorption of H₂ from Si, Ge and diamond, and of HCl and HBr from Ge, with zero-point terms added and the lowest of our mechanisms for each, r²SCAN+rVV10 was off by 0.33 eV on average (15% of their mean size), and too high in 4. On the same structures the error was 0.34 eV (15%) in HSE06-D3(BJ), 0.43 eV (19%) in rev-vdW-DF2, 0.49 eV (21%) in RPBE. Of 8 differences over 0.3 eV between those cases, r²SCAN+rVV10 had the right sign in 8, and was off by 0.63 eV (39%) on average. Most of the references rest on desorption peaks with an assumed prefactor, and are uncertain by about 15%. The largest misses, on diamond, are each for one mechanism. RPBE has no dispersion term, so can put a state that dispersion binds, as it does a large adsorbed molecule, far too high. The methods' agreement is therefore also counted without it."], "members": [{"member": "at an adatom and the nearest rest atom (Ge–F and Ge–H)", "r²SCAN+rVV10": 1.38, "HSE06-D3(BJ)": 1.33, "rev-vdW-DF2": 1.09, "RPBE": 0.95}, {"member": "at an adatom and the nearest rest atom (Si–F and Ge–H)", "r²SCAN+rVV10": 2.51, "HSE06-D3(BJ)": 2.46, "rev-vdW-DF2": 2.17, "RPBE": 1.98}, {"member": "at an adatom and the nearest rest atom (Si–F and Si–H)", "r²SCAN+rVV10": 2.97, "HSE06-D3(BJ)": 2.89, "rev-vdW-DF2": 2.67, "RPBE": 2.48}], "agreement": {"margin": 0.03, "all methods but RPBE": {"on_each_member's_sign": {"agree": 3, "disagree": 0}, "on_each_pair's_order": {"agree": 3, "disagree": 0}}, "all methods": {"on_each_member's_sign": {"agree": 3, "disagree": 0}, "on_each_pair's_order": {"agree": 3, "disagree": 0}}, "HSE06-D3(BJ) against r²SCAN+rVV10": {"on_each_member's_sign": {"agree": 3, "disagree": 0}, "on_each_pair's_order": {"agree": 3, "disagree": 0}, "mean_difference": -0.06, "mean_absolute_difference_as_percent_of_the_mean_size": 2.6, "mean_absolute_difference_in_changes_between_members_as_percent_of_their_mean_size": 1.9}, "rev-vdW-DF2 against r²SCAN+rVV10": {"on_each_member's_sign": {"agree": 3, "disagree": 0}, "on_each_pair's_order": {"agree": 3, "disagree": 0}, "mean_difference": -0.31, "mean_absolute_difference_as_percent_of_the_mean_size": 13.6, "mean_absolute_difference_in_changes_between_members_as_percent_of_their_mean_size": 3.1}, "RPBE against r²SCAN+rVV10": {"on_each_member's_sign": {"agree": 3, "disagree": 0}, "on_each_pair's_order": {"agree": 3, "disagree": 0}, "mean_difference": -0.483, "mean_absolute_difference_as_percent_of_the_mean_size": 21.1, "mean_absolute_difference_in_changes_between_members_as_percent_of_their_mean_size": 6.3}}}]}